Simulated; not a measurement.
{"subject": "β-Ga₂O₃ with Al on 2.5% of the Ga sites (9.5×10²⁰ cm⁻³)", "series": ["Dopants on 2.5% of the Ga sites of β-Ga₂O₃ (9.5×10²⁰ cm⁻³)", "Al on Ga in β-Ga₂O₃"], "host": {"name": "β-Ga₂O₃", "space_group": "C2/m", "conventional_vectors_ang": {"a": [12.256, 0.0, 0.005], "b": [0.0, 3.04, 0.0], "c": [-1.389, 0.0, 5.641]}, "about": "Its lattice was relaxed beforehand in our DFT code, with r²SCAN.", "conduction_edge_at": "Γ", "valence_edge_at": "a point 0.70 Å⁻¹ from Γ"}, "cell": {"about": "One neutral dopant in a periodic cell with the undoped lattice, so the dopants form an ordered array, all of them substitutional, with no pairs, clusters or compensating defects. It doesn't show whether so much can be dissolved, or how much of it would be active in a real sample. In particular, one neutral dopant can't form a negative DX centre by taking another's electron.", "formula": "Ga39O60Al", "nearest_dopants_apart_ang": 10.6, "vectors_ang": [[4.74, 7.599, 5.643], [-4.74, 7.599, -5.643], [-2.777, 0.0, 11.282]]}, "structure": {"method": "r²SCAN in VASP 6.6.1 (our patched build), on a k-mesh of 3×3×3, through Γ, with our own optimiser. PBEsol first relaxed 12 starts with no symmetry in a cell of 60 atoms: the dopant on each of the 2 distinct sites, and on the best one or two, with its neighbours moved out or in, with a bond broken in either of two ways, and shaken. r²SCAN then relaxed the lowest few there, each with the symmetry that it nearly had, and the best once more with no symmetry and a bond stretched. The lowest, and up to three others that might be lower at this concentration, were then relaxed in this cell. A form with less symmetry is taken only if it's lower by about 0.03 eV. In r²SCAN, a dopant whose valence differs from the replaced atom's began with a moment, and unless one is given lost it, or was lower without it. A hybrid's own relaxation, which wasn't run, might trap a carrier that this leaves free.", "site": "Ga 4i, beside 6 O", "point_group": "m", "keeps_the_site's_symmetry": true, "dopant's_move_ang": 0.03, "bonds_ang": ["O 1.879", "O 1.885", "O 1.885", "O 1.948", "O 2.001", "O 2.001"], "the_replaced_atom's_bonds_ang": ["O 1.938", "O 1.945", "O 1.945", "O 2.012", "O 2.073", "O 2.073"], "atoms_near_the_dopant_ang": ["Al 0.000 0.000 0.000", "O 1.849 0.000 0.335", "O -0.332 1.455 1.151", "O -0.332 -1.455 1.151", "O -1.841 0.000 -0.638", "O 0.173 1.465 -1.352", "O 0.173 -1.465 -1.352", "Ga -0.006 3.020 0.033", "Ga -0.006 -3.020 0.033", "Ga -1.718 -1.515 -2.058", "Ga -1.718 1.515 -2.058", "Ga -3.204 0.000 0.639", "Ga 0.106 1.510 2.936", "Ga 0.106 -1.510 2.936", "Ga 2.879 -1.504 0.634", "Ga 2.879 1.504 0.634", "Ga 1.492 1.514 -2.679", "Ga 1.492 -1.514 -2.679", "O 1.109 0.000 3.259", "O 2.504 0.000 -2.408", "O -1.369 0.000 -3.222", "O 1.902 -3.040 0.356", "O 1.902 3.040 0.356", "O -1.887 3.031 -0.664", "O -1.887 -3.031 -0.664", "O -2.752 0.000 2.420"], "other_forms": [{"energy_over_it_eV": 0.06, "site": "Ga 4i, beside 4 O", "point_group": "m", "keeps_the_site's_symmetry": true, "dopant's_move_ang": 0.01, "bonds_ang": ["O 1.765", "O 1.765", "O 1.768", "O 1.800"]}], "notes": ["Another site or form lies close, and the other methods might prefer it."]}, "lattice_strain": {"method": "r²SCAN in VASP 6.6.1 (our patched build): the doped cell's stress, less the undoped cell's and corrected for the plane waves' cutoff and the forces left on its atoms, over the host's stiffness. This is the strain that would free the cell, to first order, averaged over the dopant's orientations. It includes the free carriers' own effect. The bands below are at the undoped lattice, and the gap's further change is the undoped host's under this strain, in r²SCAN.", "known_error": "Against measured lattices, for 17 dopants in Si, Ge, diamond, GaAs, GaSb and two oxides, the median error in the strain over the dopants' density was 0.25 Å³, or 9%, with every sign right, which passed our check. In those oxides, Nb's in SrTiO₃ was 1% too large, and Sn's in In₂O₃ 37% too small. It has no layered host.", "mean_linear_strain_percent": -0.115, "by_axis_percent": {"along a": -0.121, "along b": -0.137, "normal to a and b": -0.088}, "linear_strain_over_the_dopants'_density_ang3": -1.21, "gap's_further_change_eV": 0.027}, "bands": {"method": "Each method is a self-consistent run in VASP 6.6.1 (our patched build) on the structure above, with a Gaussian smearing of 0.08 eV and no spin–orbit coupling. Our own script unfolds its orbitals by projecting them on the host's Bloch states. A doped cell's band edge is where most of the weight of the host's edge state has gone, so the dopant's own states may lie in the gap beyond it. Where the dopant splits degenerate states, an edge or valley is the mean of those that fold onto one k-point of the cell. Changes are from the same cell with no dopant, and an edge's own shift is against the mean potential at the cores of the host's atoms beyond the dopant's neighbours. A share on an atom is that of the weight within all the atoms' spheres. Carriers count as free where over half of their orbital (or 35%, if that gives a whole number of them) lies on the host's few states nearest the edge, or nearly all on its nearest dozen, and the edge itself holds some. Two filled orbitals that share one such state evenly count as one. The plane waves reach 430 eV, with the PAW files Al_GW, Ga_d_GW and O_GW. The array folds host states near the conduction edge onto each other, and the dopant's self-consistent potential mixes them. The scattering potential is the root-mean-square matrix element between those that first become nearly level, about 1.19 eV from the edge and 0.67 Å⁻¹ apart, times the cell's volume. Where a second band is nearly level at the same wavevector, the mean includes the element with it too, which may be zero by symmetry. In the Born approximation the rate of scattering between them goes as its square. It isn't a mobility, and says nothing of scattering between other states. It's left out where the dopant mixes them strongly with further levels.", "known_error": "For 11 isovalent dopants in tetrahedral hosts and In₂O₃, HSE06's change of gap, with the lattice free, always had the measured sign, and a median error of 0.02 eV, or 18% (15 to 34% in the meta-GGAs). It missed our check on the differences between one host's dopants. In our tests on F in ZnO and Al in Si, a cutoff of 620 eV with finer grids moved the meta-GGAs' change of gap, Fermi level and mass by at most 1%. For Al in 54 atoms of Si, a finer k-mesh moved HSE06's by 3%, 1% and under 1%. The array's shape matters. For 147 dopants in two shapes of cell, scaled to one concentration, r²SCAN's change of gap differed by a median of 0.012 eV (28% of it), and for one in ten by over 0.04 eV, or more than its own size. ", "HSE06, a screened hybrid": {"k_mesh": "2×2×2, shifted off Γ", "spin": "It was run without spin.", "outcome": "It gives no free carriers.", "undoped_gap_eV": 4.151, "gap_change_eV": 0.014, "conduction_edge": {"shift_eV": 0.026, "weight_kept_percent": 100, "on_the_dopant_percent": 0.6}, "valence_edge": {"shift_eV": 0.012, "weight_kept_percent": 99, "on_the_dopant_percent": 0.0}, "gap_between_the_cell's_filled_and_empty_bands_at_the_k_points_run_eV": 4.161, "conduction_band_at_the_level_that_one_electron_for_each_dopant_would_reach": {"slope_over_the_undoped_band's": 0.99, "with_only_the_seven_nearest_put_down_to_the_array": 0.99, "with_the_array's_own_slowing": 0.99, "weight_kept_percent": 100, "on_the_dopant_percent": 0.4, "on_the_replaced_atom_when_undoped_percent": 1.3}, "scattering_potential_for_electrons_eV_ang3": 26.0}, "r²SCAN, a meta-GGA": {"k_mesh": "3×3×3, through Γ", "spin": "It was run without spin.", "outcome": "It gives no free carriers.", "undoped_gap_eV": 2.964, "gap_change_eV": 0.015, "conduction_edge": {"shift_eV": 0.026, "weight_kept_percent": 100, "on_the_dopant_percent": 0.6}, "valence_edge": {"shift_eV": 0.011, "weight_kept_percent": 99, "on_the_dopant_percent": 0.0}, "gap_between_the_cell's_filled_and_empty_bands_at_the_k_points_run_eV": 2.976, "conduction_band_at_the_level_that_one_electron_for_each_dopant_would_reach": {"slope_over_the_undoped_band's": 0.99, "with_only_the_seven_nearest_put_down_to_the_array": 0.99, "with_the_array's_own_slowing": 0.99, "weight_kept_percent": 100, "on_the_dopant_percent": 0.4, "on_the_replaced_atom_when_undoped_percent": 1.3}, "scattering_potential_for_electrons_eV_ang3": 25.0}, "TASK, a meta-GGA made for band gaps": {"k_mesh": "3×3×3, through Γ", "spin": "It was run without spin.", "outcome": "It gives no free carriers.", "undoped_gap_eV": 4.059, "gap_change_eV": 0.017, "conduction_edge": {"shift_eV": 0.029, "weight_kept_percent": 100, "on_the_dopant_percent": 0.4}, "valence_edge": {"shift_eV": 0.011, "weight_kept_percent": 99, "on_the_dopant_percent": 0.0}, "gap_between_the_cell's_filled_and_empty_bands_at_the_k_points_run_eV": 4.073, "conduction_band_at_the_level_that_one_electron_for_each_dopant_would_reach": {"slope_over_the_undoped_band's": 0.99, "with_only_the_seven_nearest_put_down_to_the_array": 0.99, "with_the_array's_own_slowing": 0.99, "weight_kept_percent": 99, "on_the_dopant_percent": 0.3, "on_the_replaced_atom_when_undoped_percent": 1.3}, "scattering_potential_for_electrons_eV_ang3": 30.0}, "LAK, a meta-GGA made for gaps and bonding": {"k_mesh": "3×3×3, through Γ", "spin": "It was run without spin.", "outcome": "It gives no free carriers.", "undoped_gap_eV": 3.245, "gap_change_eV": 0.012, "conduction_edge": {"shift_eV": 0.024, "weight_kept_percent": 100, "on_the_dopant_percent": 0.6}, "valence_edge": {"shift_eV": 0.012, "weight_kept_percent": 99, "on_the_dopant_percent": 0.0}, "gap_between_the_cell's_filled_and_empty_bands_at_the_k_points_run_eV": 3.254, "conduction_band_at_the_level_that_one_electron_for_each_dopant_would_reach": {"slope_over_the_undoped_band's": 0.99, "with_only_the_seven_nearest_put_down_to_the_array": 0.99, "with_the_array's_own_slowing": 0.99, "weight_kept_percent": 100, "on_the_dopant_percent": 0.4, "on_the_replaced_atom_when_undoped_percent": 1.3}, "scattering_potential_for_electrons_eV_ang3": 25.0}, "agreement": "The methods agree on the number of free carriers. At the undoped lattice the gap widens in HSE06, r²SCAN, TASK and LAK."}, "run_times": ["PBEsol relaxation of a doped cell in VASP, 12 runs (60 atoms): 148 to 649 s each on 8 vCPUs (AMD EPYC, Intel Xeon).", "r²SCAN relaxation of a doped cell in VASP, 5 runs (60 to 100 atoms): 1,449 to 2,440 s each on 32 vCPUs (AMD EPYC).", "r²SCAN bands of the doped cell in VASP (100 atoms): 1,341 s on 32 vCPUs (AMD EPYC).", "r²SCAN bands of the undoped cell in VASP (100 atoms): 1,295 s on 32 vCPUs (AMD EPYC).", "TASK bands of the doped cell in VASP (100 atoms): 1,756 s on 32 vCPUs (AMD EPYC).", "TASK bands of the undoped cell in VASP (100 atoms): 990 s on 32 vCPUs (AMD EPYC).", "LAK bands of the doped cell in VASP (100 atoms): 1,246 s on 32 vCPUs (AMD EPYC).", "LAK bands of the undoped cell in VASP (100 atoms): 1,536 s on 32 vCPUs (AMD EPYC).", "HSE06 bands of the doped cell in VASP (100 atoms): 8,413 s on 32 vCPUs (AMD EPYC).", "HSE06 bands of the undoped cell in VASP (100 atoms): 15,201 s on 32 vCPUs (AMD EPYC).", "r²SCAN stress of the doped cell in VASP (100 atoms): 2,118 s on 32 vCPUs (Intel Xeon).", "r²SCAN stress of the undoped cell in VASP (100 atoms): 1,698 s on 32 vCPUs (AMD EPYC)."]}